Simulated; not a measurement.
{"material": "amorphous SiO₂/largely crystalline HfO₂ with an oxide layer of 75% P and 25% In", "family": "dipole layers between amorphous silica and largely crystalline hafnia", "design": {"dopant": "P", "codopant": "In", "share": 25}, "added_cations_1e14_per_cm2": {"In": 1.81, "P": 5.44}, "method": "Learned potentials made this structure. NEP89 quenched the two films, and PET-MAD relaxed them, and then, with every mass set to 25 u, melted the middle of the stack at 5000 K, held it at 3200 K for 4.5 ps, cooled it to 1400 K in 9 ps and then to 100 K, and relaxed it. r²SCAN at 500 eV (PAW, Γ point, dipole correction) then relaxed it for up to 12 steps, towards 0.12 eV/Å. Atoms tagged 0 stayed where the potentials put them, and those tagged 2 moved as one body. The undoped stacks' and crystalline oxides' values were calculated beforehand in the DFT code, with the same PAW files. A threshold shift is the vacuum step of a blank, which is the same stack with a layer of HfO₂, less this stack's. In trials with P alone, no chain of bonds joined the silica to the hafnia in 3 of 16 cells. The shift of such a cell is that of two separate faces with the oxide between them, and not of a bonded gate stack.", "check_against_measurements": "This method missed its check: for six elements, differences between mean shifts were 0.32 V off, where 0.25 was allowed and predicting no change gives 0.44. That supports a large change's direction, and not its size. The other quantities are unchecked. No measured shift was compared for In. No measured shift was compared for P.", "limits": "There is no silicon channel, gate metal or fixed charge, and the layer was put at the interface by hand. The potentials have no explicit long-range electrostatics. PET-MAD's energies favour large dipoles more than r²SCAN's do, so it probably exaggerates differences between layers. The slab's free faces can set its gap. The melt's height is fixed by an assumed volume for each oxide, which the added thickness mostly repeats.", "note": "This is one small glass. Its step scatters from glass to glass by 0.6 to 1.2 V, depending on the layer, so only the mean of many is a prediction. A state's shares are as the DFT code divides it among the atoms, and another division would give other shares.", "zero_of_the_shifts": "The blank only adds HfO₂ to HfO₂, which should shift nothing, yet its vacuum step lies 0.26 ± 0.05 V from that of the stack with no layer, for an unknown cause. So the zero of these shifts is unsure by about that much, and those from the blank were mostly more negative than the measured ones.", "threshold_shift_of_all_cells_V": {"mean": -0.354, "standard_error": 0.098, "cells": 124, "mean_from_the_stack_with_no_layer": -0.081}, "r2SCAN": {"vacuum_step_hafnia_less_silica_eV": -2.234, "slab_gap_eV": 3.575, "highest_filled_state_shares": {"Si": 0.0, "O": 0.93, "Hf": 0.01, "P": 0.05, "In": 0.01}, "lowest_empty_state_shares": {"Si": 0.0, "O": 0.39, "Hf": 0.61, "P": 0.0, "In": 0.0}, "threshold_shift_V": 0.451, "largest_force_left_eV_per_angstrom": 0.071, "dopants": {"In": {"effective_coordination_number": 4.19, "oxygen_bond_angstrom": 2.073, "share_of_its_oxygens_on_Si": 0.56, "share_of_its_oxygens_on_Hf": 0.11}, "P": {"effective_coordination_number": 3.87, "oxygen_bond_angstrom": 1.538, "share_of_its_oxygens_on_Si": 0.17, "share_of_its_oxygens_on_Hf": 0.67}}, "Si_O_Si_bridges": 43, "oxygens_on_one_Si": 11, "O_O_bonds": 0}, "structure_from_the_learned_potentials": {"cell_angstrom": [10.5, 10.5, 30.0], "elements": "Si Si Si O O Si O Si O O O O O Si O Si O Si O O O Si O O Si O O O O O Si Si Si O Si Si O Si O O O O Si O Si O O O O O Si Si O O O Si Si O O O Si O O Si O O O O O O O O O O Hf O Hf Hf Hf O O Hf O O O O O O Hf Hf O Hf Hf O O Hf Hf O O Hf Hf Hf O O O Hf O Hf O Hf Hf O O O O O Hf O O Hf O O O O O O O O O O Hf O O O O O Hf O O Hf O O O Hf O O O O O O O O O O O P P O P P P O In O O O In O P O", "tags": "01111111100001010101110111110010001100111110011111000000000100001001011121112222112112211221212212122121211122121112112211112121121122212122222111111111111111111111111111", "positions_angstrom": [[6.223, 4.49, 6.493], [5.919, 4.331, 9.601], [8.368, 2.632, 10.434], [4.275, 3.808, 12.766], [5.732, 9.49, 15.362], [1.277, 5.704, 10.555], [1.027, 5.012, 9.114], [9.339, 7.287, 11.438], [10.3, 5.984, 11.214], [4.187, 0.811, 5.842], [7.568, 8.087, 5.944], [6.368, 3.982, 8.021], [7.666, 4.291, 5.745], [5.179, 8.038, 15.646], [9.73, 7.758, 7.425], [3.449, 3.561, 11.418], [4.166, 2.169, 8.036], [7.864, 1.006, 13.065], [9.373, 4.705, 7.679], [8.809, 10.332, 13.59], [2.798, 2.033, 11.51], [2.712, 0.44, 11.881], [4.89, 8.663, 6.297], [5.292, 5.033, 17.278], [5.584, 10.12, 11.414], [5.861, 5.924, 9.962], [8.005, 7.305, 10.508], [7.076, 10.347, 10.692], [3.679, 10.112, 8.136], [10.27, 10.38, 7.153], [7.498, 0.176, 9.185], [9.988, 9.17, 8.167], [6.169, 7.696, 6.753], [6.127, 0.39, 8.318], [6.456, 7.45, 9.972], [2.7, 7.686, 17.615], [9.416, 6.224, 5.396], [9.2, 7.764, 5.89], [9.723, 3.432, 10.067], [2.25, 4.682, 11.354], [4.846, 7.201, 14.329], [10.366, 8.571, 11.135], [1.298, 8.657, 10.318], [8.571, 9.499, 8.844], [10.389, 3.931, 8.692], [5.558, 8.474, 10.94], [8.276, 1.59, 9.196], [7.089, 3.62, 10.478], [1.982, 7.182, 10.421], [6.311, 0.43, 12.822], [9.216, 4.729, 6.049], [3.746, 9.859, 6.516], [6.428, 7.874, 8.376], [5.076, 3.48, 5.887], [2.205, 9.547, 5.975], [0.645, 10.102, 5.82], [0.906, 2.618, 6.15], [0.977, 9.071, 8.787], [0.717, 1.18, 5.348], [4.478, 3.748, 10.139], [3.995, 2.358, 6.416], [5.842, 6.102, 6.455], [2.51, 2.918, 6.024], [4.596, 0.791, 8.799], [4.673, 0.634, 10.393], [0.59, 2.769, 7.77], [10.373, 3.712, 5.473], [2.207, 9.895, 10.773], [10.183, 8.895, 5.124], [4.093, 10.231, 12.498], [8.484, 1.89, 11.865], [3.922, 8.094, 16.699], [9.857, 4.709, 23.053], [6.073, 6.772, 18.957], [9.843, 4.542, 20.484], [3.233, 4.081, 20.271], [1.108, 0.574, 23.346], [6.357, 8.482, 24.443], [2.853, 3.236, 24.446], [6.357, 9.956, 23.054], [8.374, 3.143, 20.824], [9.878, 1.504, 20.72], [6.356, 1.984, 22.861], [4.618, 1.229, 21.215], [0.997, 8.441, 20.852], [4.605, 1.939, 24.818], [1.106, 1.944, 24.819], [7.004, 2.956, 16.575], [6.592, 1.902, 20.68], [9.856, 3.238, 24.446], [2.858, 9.959, 23.06], [9.536, 7.81, 20.651], [6.353, 3.234, 24.445], [9.878, 7.849, 18.569], [1.106, 7.192, 24.819], [9.86, 8.487, 24.448], [2.436, 9.565, 20.32], [2.857, 1.986, 22.86], [7.774, 5.607, 17.538], [4.606, 0.572, 23.345], [4.604, 5.821, 23.339], [9.847, 8.73, 14.153], [6.36, 7.232, 22.856], [5.692, 2.958, 19.277], [8.102, 1.939, 24.817], [0.109, 9.546, 17.268], [10.243, 5.117, 18.677], [2.77, 2.314, 20.829], [8.107, 7.189, 24.812], [1.106, 5.826, 23.343], [5.925, 7.7, 20.755], [1.102, 4.386, 24.872], [0.745, 3.033, 20.712], [1.272, 0.612, 21.247], [0.086, 5.556, 15.599], [4.605, 4.38, 24.867], [9.636, 6.305, 17.27], [0.944, 5.746, 21.218], [9.862, 1.988, 22.862], [2.857, 8.485, 24.446], [1.513, 0.236, 13.009], [7.727, 8.542, 20.71], [9.715, 10.352, 19.247], [8.117, 0.663, 21.312], [8.105, 4.382, 24.868], [8.58, 6.037, 21.055], [9.859, 9.959, 23.059], [4.241, 8.751, 20.547], [1.472, 0.786, 17.261], [6.356, 4.706, 23.054], [2.856, 5.933, 20.563], [2.754, 0.974, 19.284], [4.608, 7.187, 24.812], [2.855, 7.236, 22.859], [9.867, 7.238, 22.86], [4.722, 6.101, 21.28], [8.105, 5.821, 23.341], [2.578, 5.508, 14.987], [2.853, 4.708, 23.057], [8.106, 0.571, 23.346], [4.608, 9.629, 24.87], [8.105, 9.631, 24.871], [1.109, 9.634, 24.876], [5.099, 2.923, 17.476], [2.001, 8.988, 18.337], [7.265, 0.804, 18.862], [2.828, 0.92, 14.964], [8.972, 0.266, 16.985], [2.961, 2.904, 17.663], [0.531, 2.004, 14.595], [8.93, 7.45, 12.981], [9.408, 2.135, 18.732], [0.714, 10.007, 15.216], [1.479, 7.189, 16.615], [4.203, 0.921, 17.287], [2.788, 1.368, 17.726], [1.375, 0.818, 14.497], [7.577, 2.123, 14.272], [6.638, 3.032, 15.085], [1.347, 6.34, 15.191], [8.707, 0.817, 18.384], [6.504, 4.444, 14.548], [4.546, 5.26, 14.068], [6.328, 7.225, 16.517], [9.54, 8.205, 16.044], [2.963, 6.594, 18.738], [4.749, 0.462, 14.443], [1.05, 7.386, 14.132], [6.331, 6.116, 17.598], [5.186, 2.418, 15.143]]}, "structure_after_r2SCAN": {"cell_angstrom": [10.5, 10.5, 30.0], "elements": "Si Si Si O O Si O Si O O O O O Si O Si O Si O O O Si O O Si O O O O O Si Si Si O Si Si O Si O O O O Si O Si O O O O O Si Si O O O Si Si O O O Si O O Si O O O O O O O O O O Hf O Hf Hf Hf O O Hf O O O O O O Hf Hf O Hf Hf O O Hf Hf O O Hf Hf Hf O O O Hf O Hf O Hf Hf O O O O O Hf O O Hf O O O O O O O O O O Hf O O O O O Hf O O Hf O O O Hf O O O O O O O O O O O P P O P P P O In O O O In O P O", "tags": "01111111100001010101110111110010001100111110011111000000000100001001011121112222112112211221212212122121211122121112112211112121121122212122222111111111111111111111111111", "positions_angstrom": [[6.223, 4.49, 6.493], [5.948, 4.338, 9.593], [8.383, 2.626, 10.393], [4.342, 3.832, 12.716], [5.928, 9.595, 15.24], [1.308, 5.703, 10.53], [1.042, 5.005, 9.099], [9.398, 7.296, 11.46], [10.343, 5.993, 11.205], [4.187, 0.811, 5.842], [7.568, 8.087, 5.944], [6.368, 3.982, 8.021], [7.666, 4.291, 5.745], [5.47, 8.105, 15.478], [9.73, 7.758, 7.425], [3.487, 3.585, 11.383], [4.166, 2.169, 8.036], [7.984, 0.994, 13.007], [9.373, 4.705, 7.679], [8.948, 10.332, 13.528], [2.858, 2.055, 11.47], [2.834, 0.452, 11.81], [4.89, 8.663, 6.297], [5.639, 5.214, 17.241], [5.641, 10.13, 11.417], [5.94, 5.924, 9.986], [8.057, 7.338, 10.545], [7.102, 10.384, 10.668], [3.679, 10.112, 8.136], [10.27, 10.38, 7.153], [7.512, 0.192, 9.154], [9.988, 9.17, 8.167], [6.169, 7.696, 6.753], [6.127, 0.39, 8.318], [6.511, 7.457, 9.972], [3.027, 7.77, 17.512], [9.416, 6.224, 5.396], [9.2, 7.764, 5.89], [9.723, 3.456, 10.066], [2.278, 4.69, 11.343], [5.188, 7.252, 14.162], [10.445, 8.579, 11.182], [1.35, 8.658, 10.304], [8.571, 9.499, 8.844], [10.389, 3.931, 8.692], [5.621, 8.485, 10.945], [8.287, 1.607, 9.139], [7.08, 3.576, 10.482], [2.019, 7.175, 10.379], [6.41, 0.468, 12.804], [9.216, 4.729, 6.049], [3.746, 9.859, 6.516], [6.428, 7.874, 8.376], [5.076, 3.48, 5.887], [2.205, 9.547, 5.975], [0.645, 10.102, 5.82], [0.906, 2.618, 6.15], [0.977, 9.071, 8.787], [0.717, 1.18, 5.348], [4.488, 3.787, 10.095], [3.995, 2.358, 6.416], [5.842, 6.102, 6.455], [2.51, 2.918, 6.024], [4.596, 0.791, 8.799], [4.673, 0.624, 10.399], [0.59, 2.769, 7.77], [10.373, 3.712, 5.473], [2.296, 9.869, 10.752], [10.183, 8.895, 5.124], [4.186, 10.248, 12.504], [8.583, 1.86, 11.795], [4.211, 8.091, 16.526], [10.356, 4.949, 22.973], [6.454, 7.02, 18.82], [10.324, 4.736, 20.436], [3.742, 4.234, 20.203], [1.607, 0.814, 23.266], [6.856, 8.723, 24.363], [3.352, 3.476, 24.365], [6.856, 10.196, 22.974], [8.838, 3.36, 20.729], [10.382, 1.69, 20.628], [6.856, 2.224, 22.78], [5.108, 1.424, 21.14], [1.421, 8.654, 20.747], [5.104, 2.179, 24.738], [1.606, 2.184, 24.738], [7.284, 3.123, 16.435], [7.088, 2.114, 20.578], [10.356, 3.478, 24.365], [3.357, 10.199, 22.979], [9.973, 8.022, 20.543], [6.853, 3.475, 24.365], [10.268, 8.008, 18.477], [1.606, 7.432, 24.739], [10.359, 8.727, 24.367], [2.884, 9.723, 20.196], [3.356, 2.227, 22.78], [8.126, 5.78, 17.453], [5.106, 0.812, 23.265], [5.104, 6.061, 23.258], [10.086, 8.79, 14.054], [6.859, 7.473, 22.776], [6.102, 3.066, 19.146], [8.602, 2.18, 24.736], [0.473, 9.654, 17.174], [10.638, 5.31, 18.626], [3.273, 2.46, 20.722], [8.607, 7.43, 24.732], [1.605, 6.066, 23.262], [6.385, 7.891, 20.646], [1.602, 4.626, 24.792], [1.23, 3.224, 20.602], [1.769, 0.807, 21.159], [0.392, 5.636, 15.52], [5.104, 4.621, 24.786], [10.001, 6.446, 17.186], [1.451, 5.94, 21.146], [10.362, 2.229, 22.782], [3.357, 8.725, 24.365], [1.618, 0.274, 12.944], [8.17, 8.761, 20.609], [10.165, 10.512, 19.189], [8.616, 0.89, 21.235], [8.604, 4.622, 24.788], [9.056, 6.251, 21.003], [10.358, 10.199, 22.978], [4.695, 8.924, 20.447], [1.809, 0.931, 17.203], [6.855, 4.946, 22.973], [3.353, 6.074, 20.493], [3.212, 1.095, 19.173], [5.107, 7.428, 24.732], [3.355, 7.476, 22.778], [10.367, 7.478, 22.779], [5.222, 6.291, 21.199], [8.605, 6.061, 23.261], [2.886, 5.639, 14.926], [3.353, 4.949, 22.976], [8.606, 0.811, 23.265], [5.108, 9.869, 24.79], [8.604, 9.871, 24.791], [1.608, 9.875, 24.795], [5.432, 3.13, 17.379], [2.401, 9.113, 18.221], [7.714, 0.976, 18.815], [2.96, 1.202, 14.795], [9.357, 0.397, 16.935], [3.288, 3.05, 17.626], [0.559, 2.03, 14.504], [9.068, 7.457, 13.029], [9.856, 2.29, 18.647], [0.994, 10.085, 15.166], [1.754, 7.288, 16.558], [4.509, 1.073, 17.079], [3.134, 1.514, 17.618], [1.508, 0.931, 14.395], [7.777, 2.134, 14.204], [6.876, 3.123, 14.95], [1.636, 6.438, 15.109], [9.151, 0.971, 18.327], [6.765, 4.506, 14.342], [4.797, 5.328, 13.904], [6.659, 7.348, 16.356], [9.839, 8.303, 15.967], [3.328, 6.722, 18.666], [4.874, 0.588, 14.434], [1.32, 7.481, 14.054], [6.691, 6.304, 17.488], [5.416, 2.555, 15.063]]}, "run_times": ["melt and quench of 2 cells with the learned potential PET-MAD, 64 runs (170 atoms): 2,141 to 4,055 s each on 4 vCPUs (AMD EPYC, Intel Xeon).", "r²SCAN relaxation, 128 runs (170 atoms): 120 to 1,456 s each on 16 vCPUs (AMD EPYC, Intel Xeon).", "HSE06 single point, 4 runs (170 atoms): 403 to 1,291 s each on 16 vCPUs (AMD EPYC, Intel Xeon)."]}